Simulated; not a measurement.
{"formula": "VSe2O6", "space_group": "P4cc", "property": "magnetic ground state among collinear orders", "method": {"name": "r²SCAN+U (U = 1 eV on V)", "program": "dft", "known_error": "On oxides and halides with a U in our tests, it told rightly whether a magnet has a net moment or is an antiferromagnet in 158 of 184, missed measured ordered moments by 0.3 μB on average, and gave an order to 10 of 11 that really have none. Its competing phases and elements may have used any of our builds. Put on one zero, their energies agreed within 0.13 meV per atom in nine of ten, but about one magnetic run in fifty ended in another state."}, "notes": ["The moments are spins alone, and a site's is that within a sphere whose radius is about 0.4 of its atom's shortest bond.", "A label such as V1 counts that element's sites, in the structure's order.", "A real form can lie above another if it is made at high pressure or temperature. DFT can also misrank two forms, as r²SCAN puts rutile above anatase, and hcp Co above bcc.", "A U can give moments to a compound with one d electron that really has none, as it does the metal SrVO₃, and VO₂, whose ions really pair."], "caution": "Some of these results are doubtful; see the notes after them.", "structure": {"cell": {"a": 11.269, "c": 7.845}, "sites": [["V", "2a", 0, 0, 0], ["V", "2b", 0.5, 0.5, 0.2477], ["V", "4c", 0, 0.5, 0.074], ["Se", "8d", 0.1021, 0.2406, 0.1716], ["Se", "8d", 0.2825, 0.3679, 0.5679], ["O", "2a", 0, 0, 0.2921], ["O", "2b", 0.5, 0.5, 0.4562], ["O", "4c", 0, 0.5, 0.2789], ["O", "8d", 0.0926, 0.3512, 0.0296], ["O", "8d", 0.1216, 0.1228, 0.5423], ["O", "8d", 0.1446, 0.4049, 0.5211], ["O", "8d", 0.2546, 0.2548, 0.7335], ["O", "8d", 0.3277, 0.4748, 0.7057]], "relaxed_in": "r²SCAN+U (U = 1 eV on V)", "starting_structure": "a calculated one from the Materials Project"}, "values": {"magnetic_order": "ferrimagnetic", "kind_of_order_is_decided_in_this_method": false, "net_moment_μB_per_formula_unit": 0.5, "magnetisation_T": 0.047, "site_moments_μB": {"V1": -0.72, "V2": 0.72, "V3": 0.72, "O1": 0.1, "O2": -0.1, "O3": -0.12}, "list_of_orders": [{"order": "the ground state's order (spins opposed in none of the V1–V1 pairs at 3.92 Å, none of the V2–V2 pairs at 3.92 Å, all of the V1–V3 pairs at 5.66 Å and none of the V2–V3 pairs at 5.80 Å)", "energy_meV_per_magnetic_atom": -1.6}, {"order": "spins opposed in none of the V1–V1 pairs at 3.92 Å, all of the V2–V2 pairs at 3.92 Å, all of the V1–V3 pairs at 5.66 Å and half of the V2–V3 pairs at 5.80 Å", "energy_meV_per_magnetic_atom": -1.4}, {"order": "spins opposed in all of the V1–V1 pairs at 3.92 Å, all of the V2–V2 pairs at 3.92 Å, all of the V1–V3 pairs at 5.66 Å and none of the V2–V3 pairs at 5.80 Å", "energy_meV_per_magnetic_atom": -1.3}, {"order": "parallel spins", "energy_meV_per_magnetic_atom": 0}]}, "ground_state": {"method": "r²SCAN+U", "program": "dft", "energy_above_hull_meV_per_atom": 15}, "notes_on_the_results": {"notes": ["By their coarse meshes of k-points, the list's energies can be several meV off.", "The crystal lies 15 meV per atom above another structure of this formula, one built by analogy with a form of MnSe₂O₆, in space group P2_1/c.", "The magnetic order is undecided, since the lowest states are too close to rank with confidence. One of them has opposed spins and no net moment, and the values are for another. Spins are parallel out to 3.92 Å, and opposed in all of the V1–V3 pairs at 5.66 Å and in none of the V2–V3 pairs at 5.80 Å.", "This is the lowest state found from 42 collinear starts. The list's distances and energies, per V, are from rougher runs with fewer k-points, on the structure relaxed from parallel spins. With the full k-points, and relaxed only where that promised a gain, this state lies 1.6 meV per V below parallel spins. Relaxing this order promised next to no gain, so its structure is the one to which the parallel start relaxed. The gap depends on the order: in r²SCAN+U and on the same k-points, another state, with opposed spins and no net moment, has a gap that is 0.20 eV wider. In the rougher runs, an opposed order at −1.1 meV per V has a gap in r²SCAN+U that is 0.31 eV wider than parallel spins'. The list leaves out further states, from −1.3 up.", "The electrons with a U may settle in several states, and this is the lowest that a search found in this cell."]}}